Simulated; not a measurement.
{"formula": "Cr6Rh5Pt", "space_group": "Immm", "property": "magnetic ground state among collinear orders", "method": {"name": "r²SCAN", "program": "dft", "known_error": "On metals of V to Ni other than oxides and halides in our tests, it told rightly whether a magnet has a net moment or is an antiferromagnet in 82 of 96, made strong magnets' net moments 14% too large on average, and gave moments to 13 of 22 that have no magnetic order. Its competing phases and elements may have used any of our builds. Put on one zero, their energies agreed within 0.13 meV per atom in nine of ten, but about one magnetic run in fifty ended in another state."}, "notes": ["The moments are spins alone, and a site's is that within a sphere whose radius is about 0.4 of its atom's shortest bond.", "A label such as Cr1 counts that element's sites, in the structure's order.", "The values with spin–orbit coupling rest on a further run, with no atom moved and the spins started along c. All the others leave it out.", "r²SCAN puts the magnetic metals Cr, Fe and Co too low in energy beside many of their compounds, so one that has been made can seem unstable, most of all where that element is among its competing phases.", "Plain r²SCAN's moments in the antiferromagnetic metals that we tested were about right where the measured ones are large, but 1 to 2 μB too high where those are about 2 μB or less. Plain r²SCAN also gives moments, small or large, to many metals that have no magnetic order.", "r²SCAN's large moments on Cr made several metals' volumes over 5% too large in our tests."], "caution": "Some of these results are doubtful; see the notes after them.", "values": {"magnetic_order": "antiferromagnetic", "kind_of_order_is_decided_in_this_method": true, "net_moment_μB_per_formula_unit": 0.0, "site_moments_μB": {"Cr1": [2.94, -2.94], "Cr2": [2.91, -2.91]}, "with_spin_orbit": {"sizes_of_spin_moments_μB": {"Cr": 2.92}}, "without_it_on_the_same_k_points": {"sizes_of_spin_moments_μB": {"Cr": 2.93}}, "list_of_orders": [{"order": "the ground state's order (spins opposed in all of the Cr2–Cr2 pairs at 2.71 Å, all of the Cr1–Cr2 pairs at 2.73 Å and none of the Cr1–Cr1 pairs at 3.65 Å)", "energy_meV_per_magnetic_atom": -362}, {"order": "spins opposed in half of the Cr2–Cr2 pairs at 2.71 Å, half of the Cr1–Cr2 pairs at 2.73 Å and all of the Cr1–Cr1 pairs at 3.65 Å", "energy_meV_per_magnetic_atom": -262}, {"order": "spins opposed in none of the Cr2–Cr2 pairs at 2.71 Å, all of the Cr1–Cr2 pairs at 2.73 Å and none of the Cr1–Cr1 pairs at 3.65 Å", "energy_meV_per_magnetic_atom": -242}, {"order": "parallel spins", "energy_meV_per_magnetic_atom": 0}]}, "structure": {"cell": {"a": 3.852, "b": 7.393, "c": 11.566}, "sites": [["Cr", "4g", 0, 0.2467, 0], ["Cr", "8l", 0, 0.2519, 0.3326], ["Rh", "2b", 0, 0.5, 0.5], ["Rh", "4i", 0, 0, 0.1672], ["Rh", "4j", 0.5, 0, 0.3324], ["Pt", "2c", 0.5, 0.5, 0]], "relaxed_in": "r²SCAN", "starting_structure": "a calculated one from the Alexandria database"}, "ground_state": {"method": "r²SCAN", "program": "dft", "energy_above_hull_meV_per_atom": 5}, "notes_on_the_results": {"notes": ["By their coarse meshes of k-points, the list's energies can be several meV off.", "Spins are opposed in all of the Cr2–Cr2 pairs at 2.71 Å and in all of the Cr1–Cr2 pairs at 2.73 Å. The spins form alternating (100) layers, 1.9 Å apart.", "This is the lowest state found from 36 collinear starts. The list's distances and energies, per Cr, are from rougher runs with fewer k-points, on one structure close to the final one. With the two compared states relaxed and with the full k-points, this state lies 250 meV per Cr below parallel spins. The list leaves out further states, from −233 up."]}}